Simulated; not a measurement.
{"formula": "Dy2Mo3Si4", "space_group": "P2_1/c", "property": "optical response and colour of a metal", "method": {"name": "r²SCAN", "program": "our DFT code", "known_error": "In our tests on 21 metals, its reflectance near 633 nm missed the measured one by 4 percentage points in the median, but by 19 to 28 in copper, TiN and AuAl₂, and in an earlier test by 38 in VN."}, "notes": ["The spectrum is that of independent particles, without local fields or spin–orbit coupling. The free electrons' damping isn't calculated, but taken as 0.1 eV. The transitions between bands are smeared by 0.1 eV, and their lifetimes, which would smooth peaks and dips, are left out.", "A reflectance is a flat surface's at normal incidence, and the colour is that of its mirror reflection in daylight. They and ε are means over polarisations. The film is free-standing and has that mean ε, and the sunlight is AM1.5G. The sphere is far smaller than the wavelength, and a value for a range is a mean over photon energy.", "The 4f electrons of Dy are held in the core, so every transition from or to them is missing.", "The lowest plasmon is taken as the first energy at which ε₁ rises through zero with an ε₂ under 2, or under 5 if that zero is sharp. The strongest peak of energy loss can lie far higher. Over 8 eV ε₁ often grazes zero, so the plasmon can be many eV wide, and another zero could have counted. Its energy hasn't been tested against measurement.", "The remaining notes are on the crystal's structure and ground state.", "Dy is calculated as trivalent, with its 4f electrons held in the core, so their moment and levels are left out. Its PAW file is pslibrary's, regenerated with an added f projector that was set by agreement with VASP."], "caution": "The crystal's structure or ground state is in some doubt; see the notes after the results.", "values": {"unscreened_plasma_energy_of_free_electrons_eV": 1.62, "least_unscreened_plasma_energy_over_polarisations_eV": 1.51, "polarisation_of_plasmon_and_onset": "in the direction in which the crystal conducts best", "lowest_plasmon_eV": 18.87, "interband_onset_eV": null, "reflectance_percent": {"450 nm": 47, "550 nm": 48, "633 nm": 49, "650 nm": 49}, "permittivity_at_633_nm": {"ε1": 6.8, "ε2": 19}, "interband_ε2": {"0.5 eV": 70, "0.75 eV": 36, "1 eV": 31, "1.25 eV": 28, "1.5 eV": 22, "2 eV": 19, "3 eV": 16, "5 eV": 10}, "colour_CIELAB": {"L*": 75, "a*": 0, "b*": 1, "C*": 1}, "sunlight_absorbed_by_an_opaque_piece_percent": 48, "daylight_through_a_10_nm_film_percent": 23, "width_of_hyperbolic_range_eV": 0.0, "absorption_of_a_small_sphere_in_water_um2_per_um3": {"400 to 700 nm": 12, "700 to 1350 nm": 4.9}, "mean_interband_ε2_from_800_to_2500_nm": 34}, "structure": {"cell": {"a": 6.84, "b": 6.902, "c": 6.726, "beta": 108.89}, "sites": [["Dy", "4e", 0.3089, 0.1698, 0.4376], ["Mo", "2a", 0, 0, 0], ["Mo", "4e", 0.2498, 0.6628, 0.2513], ["Si", "4e", 0.0051, 0.6312, 0.8724], ["Si", "4e", 0.4099, 0.5451, 0.6313]], "relaxed_in": "r²SCAN", "starting_structure": "a calculated one from the Materials Project"}, "ground_state": {"method": "r²SCAN", "program": "our DFT code", "energy_above_hull_meV_per_atom": 5, "magnetic_order_without_4f_moments": "none"}, "notes_on_the_results": {"notes": ["The free electrons' plasma energy is 1.62 eV (1.7 along b, 1.6 at 37° from c and 1.5 at 18° from a). The plasmon is given for light polarised in the direction in which the crystal conducts best. With the transitions between bands, the lowest plasmon lies at 18.87 eV, where that polarisation's ε₁ rises through zero and ε₂, with the free electrons' part, is 0.27.", "For light polarised in the direction in which the crystal conducts best, the ε₂ of the transitions between bands is already over 1 at 0.3 eV, the lowest energy that is looked at, so no onset is given. A clear window, in which it stays under 1 just above the plasmon, is looked for only where the plasmon lies under 5 eV.", "At 633 nm, depending on the polarisation, the reflectance runs from 46 to 51%, a contrast of 5 points.", "The absorption of a small sphere of it in water has no strong, clear peak between 0.5 and 5 eV, but rises to 45 μm² per μm³ by 5 eV. The sphere's plasmon needs ε₁ near −3.5 and a small ε₂.", "From 6.50 eV to 7.09 eV, ε₁ is negative for one polarisation and positive for another, and that is the widest of several such stretches. But to count as hyperbolic it has to be larger in size than ε₂ in both, and no such range is 0.05 eV wide. Within that stretch it comes nearest at 6.92 eV, where ε is −0.78 + 9.8i along b and 0.65 + 9.6i nearly perpendicular to the ab plane.", "The remaining notes are on the crystal's structure and ground state.", "The crystal lies 5 meV per atom above another structure of this formula, one built by analogy with a form of Lu₂Mo₃Si₄, in space group Pnma."]}, "run_times": {"this_property": ["Our DFT code, r²SCAN single point with independent-particle optics (18 atoms, 192 k-points, 140 empty bands): 64 min on 16 vCPUs (AMD EPYC)."]}}